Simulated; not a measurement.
{"material": "amorphous Si₅₇B₄₃ oxynitride with 17% N", "nominal_atomic_percent": {"B": 16.26, "N": 10.57, "O": 51.62, "Si": 21.55}, "how_its_cells_were_made": "The learned potential PET-MAD-S 1.6 cooled 6 melts of about 100 atoms (starting temperature 4000 to 4400 K) at 110 to 120 K/ps, with its pressure corrected to DFT's, to 45% of their starting temperature, and then to 300 K in a few ps. VASP, in r²SCAN+rVV10 without spin, then relaxed each glass's atoms and volume at 0 K. Springs kept the hot anions from pairing. So fast a quench leaves more disorder than a real glass has, and the composition may really crystallise or unmix.", "caution": "Some of these results are doubtful; see the notes after them.", "cells": 6, "density": {"method": "The volume that VASP's r²SCAN+rVV10 gave after the learned potential's quench.", "known_error": "It was 4% from the measured density (root mean square) in 45 oxide glasses and dense films.", "g_per_cm3": 2.17}, "thermal_conductivity": {"method": "Calculated by the harmonic theory of Allen and Feldman, in r²SCAN+rVV10 without spin, by our plane-wave PAW DFT code. That relaxed each cell's atoms again at its volume, to 0.003 eV/Å, and found its force constants by perturbation theory, at 500 eV and Γ. They were interpolated to 4×4×4 wavevectors, with the long-ranged forces of the Born charges. A mode's diffusivity sums its couplings to the others by the heat flux, and we gave that sum's delta function a Gaussian's standard deviation of 1.8 to 1.9 meV, which is four spacings of the lower half of the modes. The modes have Bose–Einstein statistics, and the structure is frozen at every temperature. Anharmonicity, the long free paths of sound waves, any electrons' heat and a film's interfaces are left out.", "known_error": "It usually reads low, and it failed its check on films. For about 55 bulk oxide glasses at room temperature, it gave a median 0.8 of the measured value, and 0.65 to 1.1 for eight in ten. About a quarter of those were measured as diffusivities, which we multiplied by our own heat capacities. For 19 oxide and nitride films the median was 0.8 too, but that range was 0.5 to 1.6, and it predicted the changes between one laboratory's films no better than assuming none. In–Zn and In–Ga–Zn oxides read 0.45 to 0.75, and no oxide of Hf or Zr could be checked. Other temperatures are nearly unchecked, and the cold values can be much lower still, as Si₃N₄'s was at 100 K.", "numerical_tests": "In tests on three to fourteen oxide cells each, other k-points, a higher cutoff or HSE06 moved the value at 300 K by under 2%. Twice the atoms moved Al₂O₃'s by 2%, and SiO₂'s by −1 ± 8%. VASP's force constants, with our own sum, agreed within 3% in two cells.", "at_300_k_w_per_m_k": 0.813, "its_standard_error_over_the_cells": 0.03, "by_cell_at_300_k_w_per_m_k": {"1": 0.839, "2": 0.815, "3": 0.685, "4": 0.857, "5": 0.92, "6": 0.76}, "thermal_diffusivity_at_300_k_mm2_per_s": 0.484, "by_temperature_w_per_m_k": {"100 K": 0.38, "150 K": 0.537, "200 K": 0.653, "250 K": 0.742, "300 K": 0.813, "400 K": 0.915, "500 K": 0.983, "600 K": 1.03}}, "minimum_thermal_conductivity": {"method": "Cahill and Pohl's formula, for comparison, with the speeds of sound from Voigt's averages of VASP's r²SCAN+rVV10 elastic constants. For those a learned potential proposed how the ions follow a strain.", "known_error": "For about 75 oxides and nitrides, the value at 300 K was a median 1.0 times the measured one, and 0.7 to 1.6 for eight in ten. Such cells' Young's moduli average about a fifth under the measured ones, so the speeds are probably a tenth low.", "longitudinal_and_transverse_speeds_km_per_s": [6.11, 3.49], "at_300_k_w_per_m_k": 1.1, "at_high_temperature_w_per_m_k": 1.3}, "thermodynamics": {"method": "Our harmonic sums over the same r²SCAN+rVV10 modes of our DFT code, at constant volume.", "known_error": "They weren't checked against measurements. They leave out anharmonicity, expansion, the glass transition and the configurational entropy.", "heat_capacity_j_per_g_k": {"100 K": 0.264, "150 K": 0.416, "200 K": 0.551, "250 K": 0.67, "300 K": 0.774, "400 K": 0.938, "500 K": 1.06, "600 K": 1.14}, "vibrational_entropy_at_300_k_j_per_k_and_mole_of_atoms": 12.6, "zero_point_energy_mev_per_atom": 117.0}, "vibrations": {"method": "Our sums over the same harmonic r²SCAN+rVV10 modes and Allen–Feldman diffusivities of our DFT code, with the cells pooled. A participation ratio is 1 where all atoms share a mode's energy equally.", "known_error": "They weren't checked against measurements. In four cells of various glasses, VASP's wavenumbers agreed within about 5 cm⁻¹ (root mean square). So small a cell describes the lowest band poorly, and overstates a localised mode's participation ratio.", "columns": ["per cent of the modes", "their mean diffusivity in mm²/s", "per cent of the conductivity at 300 K", "their mean participation ratio at Γ", "per cent of the infrared intensity at Γ, by the Born charges of every cell"], "by_wavenumber_per_cm": {"0 to 100": [5.3, 0.864, 17.2, 0.4, 0.0], "100 to 200": [10.5, 0.665, 25.4, 0.42, 0.1], "200 to 300": [9.8, 0.555, 18.4, 0.43, 0.4], "300 to 400": [10.9, 0.46, 15.1, 0.44, 2.6], "400 to 500": [10.0, 0.36, 9.5, 0.42, 4.9], "500 to 600": [6.1, 0.282, 3.8, 0.37, 2.3], "600 to 700": [7.9, 0.294, 4.1, 0.28, 3.6], "700 to 800": [6.6, 0.298, 2.8, 0.31, 4.5], "800 to 900": [5.6, 0.203, 1.3, 0.24, 5.8], "900 to 1000": [5.4, 0.143, 0.7, 0.18, 10.1], "1000 to 1100": [6.2, 0.186, 0.7, 0.17, 18.5], "1100 to 1200": [5.4, 0.185, 0.5, 0.16, 12.9], "1200 to 1300": [3.5, 0.23, 0.3, 0.12, 13.3], "1300 to 1400": [3.7, 0.294, 0.3, 0.13, 12.3], "1400 to 1500": [2.6, 0.265, 0.1, 0.09, 6.3], "1500 to 1600": [0.6, 0.162, 0.0, 0.06, 1.4], "2000 to 2100": [0.2, 0.046, 0.0, 0.02, 1.1]}}, "dielectric_response": {"method": "Perturbation theory in r²SCAN+rVV10 by our DFT code, on a shifted 2×2×2 mesh, with the ions' part from the harmonic modes at Γ. One soft mode can dominate that part in a cell, so these are medians over every cell.", "known_error": "These weren't themselves checked against measurements. In 356 oxide cells both constants were a median 2% above those of a method in VASP, whose static constant erred by about 25% against measured oxides. That one was 1.6 to 1.8 times too high for five of nine films with much La or Zr, and only 0.4 to 0.6 of the four highest measured constants, those of Nb₂O₅, SrTa₂O₆, LaLuO₃ and a bismuth borate.", "electronic_dielectric_constant": 2.32, "static_dielectric_constant": 4.0, "mean_born_charges_e": {"B": 2.16, "N": -1.9, "O": -1.64, "Si": 3.22}}, "notes_on_the_results": {"caution": ["In these cells, as last relaxed in r²SCAN+rVV10 by our DFT code, boron has only two neighbours within 2 Å at 3 of 97 sites. The learned potential's fast quench often leaves such atoms, which a real glass needn't have. In r²SCAN+rVV10, cells with them typically have a harmonic mode at 1,800 to 2,100 cm⁻¹, which cells without them lack."]}, "run_times": ["r²SCAN+rVV10 relaxation, perturbation theory with a field and Allen–Feldman sums in our DFT code, 6 runs (98 to 103 atoms): 334 to 477 s each on 16 vCPUs (AMD EPYC, Intel Xeon)."]}